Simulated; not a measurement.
{"formula": "Se2S", "space_group": "C2", "property": "infrared spectrum", "method": {"name": "r²SCAN+rVV10, from the harmonic vibrations at Γ and the Born charges, with the response to a field in r²SCAN", "program": "dft", "known_error": "In our tests of r²SCAN on 200 measured infrared and Raman lines of 41 crystals, half of the frequencies were within 1.6% and nine in ten within 7%, soft ones worst, but no intensity was compared with a measurement."}, "notes": ["By symmetry, the optical modes are 3A + 3B, seen in both Raman and infrared spectra.", "Only a few kinds of bond are examined in naming a mode's motion, so it may also stretch others.", "The lines are at their harmonic, transverse frequencies. Stability away from Γ wasn't calculated. Intensities are areas, averaged over directions and for a mole of the formula as it's written. A relative one has the largest as 100. Brackets give the direction of the field that is absorbed. Only the main shares of the kinetic energy are given.", "The remaining notes are on the crystal's structure and ground state.", "The gap in r²SCAN+rVV10 is typically 20 to 30% too narrow, by our tests."], "structure": {"cell": {"a": 7.288, "b": 4.448, "c": 4.824, "beta": 90.69}, "sites": [["Se", "4c", 0.1148, 0, 0.3256], ["S", "2a", 0, 0.6933, 0]], "relaxed_in": "r²SCAN+rVV10", "starting_structure": "a calculated one from the Alexandria database"}, "values": {"infrared_active_lines": 6, "strongest_line_cm-1": 189, "its_intensity_km_per_mol": 37.2, "total_intensity_km_per_mol": 94.4, "highest_polar_longitudinal_frequency_cm-1": 331, "lines": [{"frequency_cm-1": 113, "symmetry": "B (⊥ b)", "relative_intensity": 52, "raman_active": true, "kinetic_energy": "Se 86%"}, {"frequency_cm-1": 164, "symmetry": "A (∥ b)", "relative_intensity": 36, "raman_active": true, "kinetic_energy": "Se 88%"}, {"frequency_cm-1": 189, "symmetry": "B (⊥ b)", "relative_intensity": 100, "raman_active": true, "kinetic_energy": "S 72%, Se 28%"}, {"frequency_cm-1": 230, "symmetry": "A (∥ b)", "relative_intensity": 0, "raman_active": true, "kinetic_energy": "Se 100%", "motion": "stretches Se–Se"}, {"frequency_cm-1": 329, "symmetry": "B (⊥ b)", "relative_intensity": 52, "raman_active": true, "kinetic_energy": "S 81%, Se 19%", "motion": "stretches Se–S"}, {"frequency_cm-1": 331, "symmetry": "A (∥ b)", "relative_intensity": 14, "raman_active": true, "kinetic_energy": "S 71%, Se 29%", "motion": "stretches Se–S"}]}, "ground_state": {"method": "r²SCAN+rVV10", "program": "dft", "energy_above_hull_meV_per_atom": 35, "magnetic_order": "none"}, "notes_on_the_results": {"notes": ["The Born charges, as means over directions and each element's atoms, are 0.27 for Se and −0.55 for S. A line's dipole needn't follow from the mean Born charges, since their principal values run from −0.80 to 1.12 for Se and from −1.01 to −0.12 for S."]}, "run_times": {"this_property": ["r²SCAN+rVV10 finite-difference Γ-point phonons with their ground state (3 atoms, 180 k-points): 21 s on 16 vCPUs (AMD EPYC).", "r²SCAN DFPT permittivity and Born charges with their ground state (3 atoms, 180 k-points, further k-points of its own for the field's response): 40 s on 4 vCPUs (AMD EPYC).", "Together these used 8.3 vCPU-minutes."]}}